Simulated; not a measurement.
{"formula": "BaSr2Po3", "space_group": "P-3m1", "property": "relaxed structure and formation energy", "method": {"name": "r²SCAN+rVV10", "program": "our DFT code", "known_error": "On compounds with a large volume per atom in our tests, it missed measured formation enthalpies by 0.06 eV per atom and volumes by 1.7% on average."}, "notes": ["A learned potential took the relaxation's first steps, and DFT finished it. No distortion of lower symmetry was looked for, except any that an order of spins or orbitals brings, so the crystal may be unstable against one.", "The values with spin–orbit coupling rest on a further run, with no atom moved. All the others leave it out. In our tests on six compounds, our DFT code and VASP differed by 0.01 eV per atom on average in the coupling's effect on the formation energy.", "The hull is built from a list of measured and predicted phases of these elements, in the same method. Most of those were relaxed by a learned potential and then loosely by DFT, which in a few left the potential's cell as it was.", "Without spin–orbit coupling, which lowers free atoms of Tl, Pb, Bi and Po, the cohesive energy is too high.", "The density takes Po's mass number as 209.", "A label such as Po1 counts that element's sites, in the structure's order.", "Our list of phases has no other structure of this formula, so none was compared.", "Nearly all the compounds of Po from which the hull is built are copies of like elements' compounds, so a missing competing phase is likelier than usual.", "Polonium has no stable isotope, so this crystal is radioactive.", "Without spin–orbit coupling, the gap in r²SCAN+rVV10 of a compound of Pb, Bi or Po can be far wider than the real one, as it is in PbTe and Bi₂Te₃.", "With spin–orbit coupling a gap in r²SCAN+rVV10 is usually too narrow, so it needn't be nearer the real one than the gap without."], "values": {"formation_energy_eV_per_atom": -1.793, "energy_above_hull_meV_per_atom": 5, "cohesive_energy_eV_per_atom": 4.03, "band_gap_eV": 1.79, "gap_is_direct": false, "least_direct_gap_eV": 2.36, "density_g_per_cm3": 6.27, "volume_Å3_per_atom": 41.49, "magnetic_order": "none", "formation_energy_with_spin_orbit_eV_per_atom": -1.686, "band_gap_with_spin_orbit_eV": 1.05, "least_direct_gap_with_spin_orbit_eV": 1.65, "dimensions_of_bonding": 3, "is_polar": false, "nearest_neighbours_Å": {"Sr–Po": 3.42, "Ba–Po": 3.54}, "neighbours": {"Ba": "6 Po at 3.54 Å [octahedron]", "Sr": "6 Po (3 at 3.42 and 3 at 3.43 Å) [octahedron]", "Po1": "6 Sr at 3.43 Å [octahedron]", "Po2": "3 Sr at 3.42 Å and 3 Ba at 3.54 Å"}, "lowest_mixture_of_other_formulas": [{"formula": "SrPo", "space_group": "Fm-3m", "share_of_atoms": 0.667, "formation_energy_eV_per_atom": -1.764}, {"formula": "BaPo", "space_group": "Fm-3m", "share_of_atoms": 0.333, "formation_energy_eV_per_atom": -1.865, "structure_is_by_analogy": true}], "energy_above_that_mixture_meV_per_atom": 5}, "structure": {"cell": {"a": 4.895, "c": 11.999}, "sites": [["Ba", "1a", 0, 0, 0], ["Sr", "2d", "1/3", "2/3", 0.3386], ["Po", "1b", 0, 0, 0.5], ["Po", "2d", "1/3", "2/3", 0.8222]], "relaxed_in": "r²SCAN+rVV10", "before_relaxation": {"source": "a guess, made by putting other elements into another crystal's structure, with its cell estimated from like compounds, by learned potentials and a fit to DFT's volumes", "space_group": "P-3m1", "cell": {"a": 4.918, "c": 12.055}, "sites": [["Ba", "1a", 0, 0, 0], ["Sr", "2d", "1/3", "2/3", 0.3385], ["Po", "1b", 0, 0, 0.5], ["Po", "2d", "1/3", "2/3", 0.822]]}}, "notes_on_the_results": {"notes": ["The formation energy is relative to bcc Ba, fcc Sr (ferromagnetic in r²SCAN+rVV10, unlike the real metal; the moments lower that metal by about 8 meV per Sr atom) and simple cubic Po.", "The relaxed crystal is itself among the listed phases, one built by analogy with a form of BaSr₂Te₃.", "No moments survive from a start with parallel spins.", "The band gap is indirect, from Γ to M. The least direct gap lies at Γ."]}, "run_times": {"relaxation_and_ground_state": ["The learned potential PET-MAD, first guess at the structure, which DFT may not use (6 atoms): 18 s on 4 vCPUs (AMD EPYC).", "Our DFT code, r²SCAN+rVV10 single point, 2 runs (6 atoms): 13 s (36 k-points) and 34 s (50 k-points, spin-polarised) on 4 vCPUs (Intel Xeon).", "Our DFT code, r²SCAN+rVV10 relaxation (6 atoms, 50 k-points, 6 steps): 57 s on 4 vCPUs (Intel Xeon).", "Our DFT code, r²SCAN+rVV10 relaxation (6 atoms, 243 k-points, 6 steps): 45 s on 16 vCPUs (Intel Xeon).", "Our DFT code, r²SCAN+rVV10 single point with band energies, 2 runs (6 atoms, 50 k-points): 20 s (bands at 20 k-points) and 30 s (bands at 52 k-points) on 4 vCPUs (Intel Xeon).", "Our DFT code, r²SCAN+rVV10+SOC single point with band energies (6 atoms, 36 k-points, bands at 8 k-points): 79 s on 4 vCPUs (Intel Xeon).", "Our DFT code, r²SCAN+rVV10+SOC single point with band energies (6 atoms, 36 k-points, with a search for the band edges over many further k-points): 2.8 min on 16 vCPUs (Intel Xeon).", "Together these used 74 vCPU-minutes."]}}